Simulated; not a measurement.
{"formula": "MgGeO3", "space_group": "Pbca", "property": "point defect", "of": {"defect": "Li on Mg's site", "site": ["Mg", "8c", 0.1583, 0.1222, 0.5115]}, "method": {"name": "DD-RSH-CAM supercell at one k-point, with the atoms held where r²SCAN left them after a search in PBEsol, and corrected for its size", "program": "VASP 6.6.1, with our DFT code for the band gap and the permittivities, and pydefect 0.10.1 for the correction", "known_error": "Four deep acceptors' levels were 0.4 to 1.2 eV deeper than measured."}, "notes": ["Charges from +1 to −1 were calculated, in a supercell of 160 atoms whose images lie 10.4 Å apart. There, at one mean-value k-point, away from Γ, VASP relaxed nine defect structures with PBEsol, and then, with r²SCAN, the best at each charge that the defect held. A relaxation stops, often at its first step in the second functional, once it is predicted to gain under 4 meV more in the first or 8 meV in the second, and that gain is counted. One that runs out of steps may have up to 50 meV left. The size correction (after Kumagai and Oba) uses a static permittivity of 7.6 to 8.0 by axis. Of two sites it is on the one that is lowest at a charge of −1, by 0.31 eV in PBEsol. Its other charges were started only there, and on another site its levels may differ.", "Only the nearest neighbours are listed, so longer bonds may be left out.", "In our tests on nine oxides of Zn, Cd or main-group metals, DD-RSH-CAM's gap was always wider than the measured one, by 0.7 eV on average. So this gap may be too wide, and levels may lie nearer one edge or both than is given.", "The remaining notes are on the crystal's structure and ground state.", "A real form can lie above another if it is made at high pressure or temperature. DFT can also misrank two forms, as r²SCAN puts rutile above anatase, and hcp Co above bcc.", "The gap in r²SCAN is typically 20 to 30% too narrow, by our tests."], "caution": "Some of these results are doubtful; see the notes after them.", "structure": {"cell": {"a": 5.344, "b": 18.852, "c": 8.947}, "sites": [["Mg", "8c", 0.1506, 0.1233, 0.1569], ["Mg", "8c", 0.1583, 0.1222, 0.5115], ["Ge", "8c", 0.0406, 0.7293, 0.6547], ["Ge", "8c", 0.1939, 0.0278, 0.8398], ["O", "8c", 0.0195, 0.6791, 0.1596], ["O", "8c", 0.0335, 0.6871, 0.4853], ["O", "8c", 0.1283, 0.5557, 0.678], ["O", "8c", 0.1616, 0.1931, 0.7085], ["O", "8c", 0.1696, 0.5696, 0.988], ["O", "8c", 0.184, 0.5647, 0.3379]], "relaxed_in": "r²SCAN", "starting_structure": "a calculated one from the Materials Project"}, "values": {"host_band_gap_eV": 7.15, "stable_charges": [0, -1], "further_charges_may_be_stable": true, "transition_levels": [{"charges": "0/-1", "above_valence_band_eV": 2.93, "below_conduction_band_eV": 4.22}]}, "ground_state": {"method": "r²SCAN", "program": "our DFT code", "energy_above_hull_meV_per_atom": 6, "magnetic_order": "none"}, "notes_on_the_results": {"notes": ["VASP then ran DD-RSH-CAM on three of the defect's structures and on the perfect cell, with the atoms held. Those are the states that were stable in r²SCAN or might become so, and the hybrid hasn't tested any other charge. The valence-band top is the perfect cell's highest level, moved by r²SCAN's step from its k-point to the true top, and the gap of 7.1 eV is DD-RSH-CAM's by our DFT code. DD-RSH-CAM's share of exact exchange falls from 100% at short range to 32% at long range, which is the inverse of the crystal's electronic permittivity, and is half way between at 0.3 Å.", "As the Fermi level rises through the gap, the defect's charge goes from 0 to −1. (0/−1) lies 2.93 eV above the valence-band top and 4.22 eV below the conduction-band bottom. No positive state was found to be stable in the gap (but no starting structure put a second hole into the first one's distortion).", "Counting from the valence-band top, the study from r²SCAN's energies, in HSE06's gap of 5.0 eV, has (0/−1) at 1.79 eV. That puts (0/−1) 3.20 eV below HSE06's conduction-band bottom. That study's energy at a charge of 0 isn't plain r²SCAN's, whose self-interaction tends to spread a carrier. The trapped hole's energy is taken from its orbital, as calculated in the same structure without that carrier.", "At a charge of −1, it has 6 O at 2.03 to 2.32 Å, where Mg had 6 O at 2.01 to 2.26 Å. At a charge of 0, with one unpaired electron and 86% of the atoms' spin on one O, it has 6 O at 1.95 to 2.37 Å, where Mg had 6 O at 2.01 to 2.26 Å.", "At a charge of 0, DD-RSH-CAM leaves a force of 1.1 eV/Å, net of any in the perfect cell, on an atom, so that state might gain up to some tenths of an eV by relaxing. With self-interaction taken out, the study in r²SCAN traps a hole 1.79 eV from the valence-band top, at a charge of 0. Methods can differ by half an eV or more on such a carrier, even on one structure.", "The remaining notes are on the crystal's structure and ground state.", "The crystal lies 6 meV per atom above another structure of this formula, a measured one (COD 9000963) in space group C2/c."]}, "run_times": {"this_property": ["Our DFT code, r²SCAN DFPT permittivity and Born charges with their ground state (80 atoms, 12 k-points, further k-points of its own for the field's response): 1.8 min on 16 vCPUs (AMD EPYC).", "Our DFT code, RPA@r²SCAN dielectric matrix at one q-point with its ground state (80 atoms, 2 k-points, 3,760 empty bands, 100 eV screening cutoff): 11 min on 16 vCPUs (AMD EPYC).", "Our DFT code, DD-RSH-CAM single point (80 atoms, 8 k-points): 5.7 min on 32 vCPUs (AMD EPYC).", "Our DFT code, r²SCAN single point (80 atoms, 12 k-points): 13 s on 16 vCPUs (AMD EPYC).", "Our DFT code, HSE06 single point (80 atoms, 8 k-points): 3.9 min on 32 vCPUs (AMD EPYC).", "Our DFT code, r²SCAN single point with band energies (80 atoms, 24 k-points, bands at 4 k-points): 32 s on 16 vCPUs (AMD EPYC).", "Our DFT code, r²SCAN DFPT Γ-point phonons, permittivity and Born charges with their ground state (80 atoms, 12 k-points, further k-points of its own for the field's response): 18 min on 16 vCPUs (Intel Xeon).", "pydefect, finite-size charge corrections, 19 runs: 2 to 3 s each on 4 vCPUs, summing to 53 s.", "Its runs, timed or not, include those on the perfect crystal, and the semilocal search for the defect's structures."]}}